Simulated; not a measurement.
{"material": "amorphous Ti₀.₆P₀.₄O₂.₂ on GaN", "family": "amorphous insulators on GaN and silicon carbide", "design": {"channel": "GaN", "host": "Ti", "guest": "P", "share": 0.4, "nitrogen": 0}, "what": "one periodic stack of amorphous Ti₀.₆P₀.₄O₂.₂ and GaN(0001), with two interfaces", "formula": "Ga120Ti21H18N120O86P14", "method": "Quenched from the melt with the learned potential PET-MAD, and partly relaxed in r²SCAN with the channel's inner planes held. The barriers use this stack's line-up, HSE06 edges for the channel, and dielectric-dependent PBE0 edges for the vibrating glass. The channel is two mirrored halves, whose backs are capped with hydrogen and face each other across a gap.", "check_against_measurements": {"summary": "Barriers for holes were compared with 18 photoemission values from three groups, mostly of simple oxides on GaN. A change of insulator within one group's values was 0.63 eV off, against 1.03 eV for predicting no change, but among the metal oxides alone it was hardly better than predicting no change. Barriers for electrons failed the same check (1.6 eV off, no better than no change), and oxynitrides, the interface's own dipole and the other properties are unchecked.", "properties": {"barrier for holes": {"bar": "missed, with an error in a change of 0.63 eV, where 0.5 was allowed and predicting no change gives 1.03", "least_change_taken_as_resolved": "0.65 eV"}}, "failed": {"barrier for electrons": "an error in a change of 1.63 eV, against a bar of 0.50 and 1.60 for predicting no change"}}, "known_limit": "Against 12 measured cases on GaN and SiC, ten of this method's conduction edges were within about 0.8 eV, as often high as low. MgO's was about 3 eV too low, and that of an oxide of Al and Ti 1.5 eV too high. So a change in the barrier for electrons between insulators was no better than predicting none.", "caveats": ["By our own rule, a cell is partly crystallised if its cations' strongest Bragg peak is over half a perfect crystal's. Glassy ones have 0.15 to 0.4 of it, and some lie between.", "The hybrid's gaps of these glasses can miss those of real films by about 2 eV either way. Silica's is 9.9 eV against a measured 8.9 (Afanas'ev and Stesmans, 2000), and MgO's barriers on GaN are 2.3 eV for holes and 0.1 for electrons, against a measured 1.2 and 2.8 (Supardan and colleagues, 2019)."], "against_photoemission": "This very pair wasn't compared. In the check's TiO₂ on GaN, the insulator's conduction edge over the channel's valence edge is 0.53 eV above one group's measured value, and the barrier for holes is 0.34 eV above one group's measured value. This design may miss by another amount.", "quench_ps": 13.8, "partly_crystallised": false, "strongest_bragg_peak_of_the_cations": 0.268, "barriers_ev": {"electrons": 0.971, "holes": 1.792}, "r2scan_gap_at_one_k_point_ev": 2.32, "largest_force_left_ev_angstrom": 0.146, "structure_from_learned_potential": {"lattice_angstrom": [[9.567, 5.524, 0.0], [-9.567, 5.524, 0.0], [0.0, 0.0, 46.787]], "sites_fractional": [["Ga", 0.9946, 0.5017, 0.6012], ["Ga", 0.1638, 0.8311, 0.5998], ["Ga", 0.9962, 0.9995, 0.6], ["Ga", 0.1582, 0.3342, 0.6006], ["Ga", 0.3305, 0.6661, 0.5992], ["Ga", 0.3395, 0.1684, 0.6013], ["Ga", 0.493, 0.4982, 0.5991], ["Ga", 0.6625, 0.832, 0.5982], ["Ga", 0.4945, 0.9992, 0.6009], ["Ga", 0.6681, 0.3356, 0.5949], ["Ga", 0.8305, 0.6662, 0.5983], ["Ga", 0.8241, 0.1632, 0.5995], ["N", 0.1639, 0.6646, 0.5854], ["N", 0.3297, 0.0001, 0.5863], ["N", 0.1687, 0.1688, 0.5889], ["N", 0.3252, 0.4968, 0.5856], ["N", 0.4971, 0.835, 0.5862], ["N", 0.4989, 0.3355, 0.5857], ["N", 0.662, 0.6649, 0.5857], ["N", 0.8299, 0.9985, 0.5851], ["N", 0.6584, 0.1612, 0.5848], ["N", 0.8351, 0.5054, 0.5839], ["N", 0.9984, 0.8346, 0.5864], ["N", 0.9909, 0.3315, 0.5865], ["Ga", 0.166, 0.666, 0.5444], ["Ga", 0.3331, 0.0, 0.5447], ["Ga", 0.1674, 0.1673, 0.5454], ["Ga", 0.3317, 0.4995, 0.5442], ["Ga", 0.4994, 0.834, 0.5444], ["Ga", 0.4992, 0.3335, 0.5439], ["Ga", 0.6662, 0.6663, 0.544], ["Ga", 0.8331, 1.0, 0.544], ["Ga", 0.6656, 0.1646, 0.5437], ["Ga", 0.8352, 0.5016, 0.5433], ["Ga", 0.0003, 0.8336, 0.5445], ["Ga", 0.9986, 0.3336, 0.5448], ["N", 0.0, 0.5, 0.5305], ["N", 0.1667, 0.8333, 0.5305], ["N", 0.0, 0.0, 0.5305], ["N", 0.1667, 0.3333, 0.5305], ["N", 0.3333, 0.6667, 0.5305], ["N", 0.3333, 0.1667, 0.5305], ["N", 0.5, 0.5, 0.5305], ["N", 0.6667, 0.8333, 0.5305], ["N", 0.5, 0.0, 0.5305], ["N", 0.6667, 0.3333, 0.5305], ["N", 0.8333, 0.6667, 0.5305], ["N", 0.8333, 0.1667, 0.5305], ["Ga", 0.0, 0.5, 0.4887], ["Ga", 0.1667, 0.8333, 0.4887], ["Ga", 0.0, 0.0, 0.4887], ["Ga", 0.1667, 0.3333, 0.4887], ["Ga", 0.3333, 0.6667, 0.4887], ["Ga", 0.3333, 0.1667, 0.4887], ["Ga", 0.5, 0.5, 0.4887], ["Ga", 0.6667, 0.8333, 0.4887], ["Ga", 0.5, 0.0, 0.4887], ["Ga", 0.6667, 0.3333, 0.4887], ["Ga", 0.8333, 0.6667, 0.4887], ["Ga", 0.8333, 0.1667, 0.4887], ["N", 0.1667, 0.6667, 0.475], ["N", 0.3333, 1.0, 0.475], ["N", 0.1667, 0.1667, 0.475], ["N", 0.3333, 0.5, 0.475], ["N", 0.5, 0.8333, 0.475], ["N", 0.5, 0.3333, 0.475], ["N", 0.6667, 0.6667, 0.475], ["N", 0.8333, 1.0, 0.475], ["N", 0.6667, 0.1667, 0.475], ["N", 0.8333, 0.5, 0.475], ["N", 0.0, 0.8333, 0.475], ["N", 1.0, 0.3333, 0.475], ["Ga", 0.1667, 0.6667, 0.4332], ["Ga", 0.3333, 1.0, 0.4332], ["Ga", 0.1667, 0.1667, 0.4332], ["Ga", 0.3333, 0.5, 0.4332], ["Ga", 0.5, 0.8333, 0.4332], ["Ga", 0.5, 0.3333, 0.4332], ["Ga", 0.6667, 0.6667, 0.4332], ["Ga", 0.8333, 1.0, 0.4332], ["Ga", 0.6667, 0.1667, 0.4332], ["Ga", 0.8333, 0.5, 0.4332], ["Ga", 0.0, 0.8333, 0.4332], ["Ga", 1.0, 0.3333, 0.4332], ["N", 0.0, 0.5, 0.4195], ["N", 0.1667, 0.8333, 0.4195], ["N", 0.0, 0.0, 0.4195], ["N", 0.1667, 0.3333, 0.4195], ["N", 0.3333, 0.6667, 0.4195], ["N", 0.3333, 0.1667, 0.4195], ["N", 0.5, 0.5, 0.4195], ["N", 0.6667, 0.8333, 0.4195], ["N", 0.5, 0.0, 0.4195], ["N", 0.6667, 0.3333, 0.4195], ["N", 0.8333, 0.6667, 0.4195], ["N", 0.8333, 0.1667, 0.4195], ["Ga", 0.0, 0.5, 0.3776], ["Ga", 0.1667, 0.8333, 0.3776], ["Ga", 0.0, 0.0, 0.3776], ["Ga", 0.1667, 0.3333, 0.3776], ["Ga", 0.3333, 0.6667, 0.3776], ["Ga", 0.3333, 0.1667, 0.3776], ["Ga", 0.5, 0.5, 0.3776], ["Ga", 0.6667, 0.8333, 0.3776], ["Ga", 0.5, 0.0, 0.3776], ["Ga", 0.6667, 0.3333, 0.3776], ["Ga", 0.8333, 0.6667, 0.3776], ["Ga", 0.8333, 0.1667, 0.3776], ["N", 0.1667, 0.6667, 0.364], ["N", 0.3333, 1.0, 0.364], ["N", 0.1667, 0.1667, 0.364], ["N", 0.3333, 0.5, 0.364], ["N", 0.5, 0.8333, 0.364], ["N", 0.5, 0.3333, 0.364], ["N", 0.6667, 0.6667, 0.364], ["N", 0.8333, 1.0, 0.364], ["N", 0.6667, 0.1667, 0.364], ["N", 0.8333, 0.5, 0.364], ["N", 0.0, 0.8333, 0.364], ["N", 1.0, 0.3333, 0.364], ["H", 0.3333, 1.0, 0.3422], ["H", 0.1667, 0.1667, 0.3422], ["H", 0.3333, 0.5, 0.3422], ["H", 0.5, 0.8333, 0.3422], ["H", 0.6667, 0.6667, 0.3422], ["H", 0.6667, 0.1667, 0.3422], ["H", 0.8333, 0.5, 0.3422], ["H", 0.0, 0.8333, 0.3422], ["H", 1.0, 0.3333, 0.3422], ["Ga", 0.9999, 0.4964, 0.0], ["Ga", 0.1684, 0.8358, 0.0008], ["Ga", 0.0051, 0.0081, 0.0017], ["Ga", 0.1726, 0.3358, 0.002], ["Ga", 0.3363, 0.6679, 0.9983], ["Ga", 0.3344, 0.1659, 0.0036], ["Ga", 0.5004, 0.5006, 0.0044], ["Ga", 0.6641, 0.8295, 0.0009], ["Ga", 0.497, 0.0028, 0.9995], ["Ga", 0.6648, 0.3394, 0.9979], ["Ga", 0.8354, 0.6738, 0.9991], ["Ga", 0.8251, 0.1566, 0.9993], ["N", 0.1659, 0.6651, 0.0124], ["N", 0.3333, 0.9981, 0.016], ["N", 0.1704, 0.1704, 0.0159], ["N", 0.3328, 0.5039, 0.0151], ["N", 0.4999, 0.8367, 0.013], ["N", 0.5001, 0.3322, 0.0154], ["N", 0.6706, 0.6698, 0.0152], ["N", 0.832, 0.9968, 0.0141], ["N", 0.6659, 0.1713, 0.0123], ["N", 0.8367, 0.505, 0.0122], ["N", 0.0036, 0.8393, 0.0136], ["N", 0.9962, 0.3262, 0.0124], ["Ga", 0.1671, 0.6666, 0.0548], ["Ga", 0.3336, 0.9993, 0.0564], ["Ga", 0.1673, 0.1671, 0.0567], ["Ga", 0.333, 0.501, 0.0562], ["Ga", 0.4996, 0.8338, 0.055], ["Ga", 0.5006, 0.3328, 0.0563], ["Ga", 0.6683, 0.6681, 0.0562], ["Ga", 0.833, 0.9996, 0.0556], ["Ga", 0.6661, 0.1675, 0.0546], ["Ga", 0.8334, 0.5007, 0.0546], ["Ga", 0.0006, 0.8341, 0.0554], ["Ga", 0.9989, 0.3318, 0.055], ["N", 0.0, 0.5, 0.0692], ["N", 0.1667, 0.8333, 0.0692], ["N", 0.0, 0.0, 0.0692], ["N", 0.1667, 0.3333, 0.0692], ["N", 0.3333, 0.6667, 0.0692], ["N", 0.3333, 0.1667, 0.0692], ["N", 0.5, 0.5, 0.0692], ["N", 0.6667, 0.8333, 0.0692], ["N", 0.5, 0.0, 0.0692], ["N", 0.6667, 0.3333, 0.0692], ["N", 0.8333, 0.6667, 0.0692], ["N", 0.8333, 0.1667, 0.0692], ["Ga", 0.0, 0.5, 0.111], ["Ga", 0.1667, 0.8333, 0.111], ["Ga", 0.0, 0.0, 0.111], ["Ga", 0.1667, 0.3333, 0.111], ["Ga", 0.3333, 0.6667, 0.111], ["Ga", 0.3333, 0.1667, 0.111], ["Ga", 0.5, 0.5, 0.111], ["Ga", 0.6667, 0.8333, 0.111], ["Ga", 0.5, 0.0, 0.111], ["Ga", 0.6667, 0.3333, 0.111], ["Ga", 0.8333, 0.6667, 0.111], ["Ga", 0.8333, 0.1667, 0.111], ["N", 0.1667, 0.6667, 0.1247], ["N", 0.3333, 1.0, 0.1247], ["N", 0.1667, 0.1667, 0.1247], ["N", 0.3333, 0.5, 0.1247], ["N", 0.5, 0.8333, 0.1247], ["N", 0.5, 0.3333, 0.1247], ["N", 0.6667, 0.6667, 0.1247], ["N", 0.8333, 1.0, 0.1247], ["N", 0.6667, 0.1667, 0.1247], ["N", 0.8333, 0.5, 0.1247], ["N", 0.0, 0.8333, 0.1247], ["N", 1.0, 0.3333, 0.1247], ["Ga", 0.1667, 0.6667, 0.1665], ["Ga", 0.3333, 1.0, 0.1665], ["Ga", 0.1667, 0.1667, 0.1665], ["Ga", 0.3333, 0.5, 0.1665], ["Ga", 0.5, 0.8333, 0.1665], ["Ga", 0.5, 0.3333, 0.1665], ["Ga", 0.6667, 0.6667, 0.1665], ["Ga", 0.8333, 1.0, 0.1665], ["Ga", 0.6667, 0.1667, 0.1665], ["Ga", 0.8333, 0.5, 0.1665], ["Ga", 0.0, 0.8333, 0.1665], ["Ga", 1.0, 0.3333, 0.1665], ["N", 0.0, 0.5, 0.1802], ["N", 0.1667, 0.8333, 0.1802], ["N", 0.0, 0.0, 0.1802], ["N", 0.1667, 0.3333, 0.1802], ["N", 0.3333, 0.6667, 0.1802], ["N", 0.3333, 0.1667, 0.1802], ["N", 0.5, 0.5, 0.1802], ["N", 0.6667, 0.8333, 0.1802], ["N", 0.5, 0.0, 0.1802], ["N", 0.6667, 0.3333, 0.1802], ["N", 0.8333, 0.6667, 0.1802], ["N", 0.8333, 0.1667, 0.1802], ["Ga", 0.0, 0.5, 0.222], ["Ga", 0.1667, 0.8333, 0.222], ["Ga", 0.0, 0.0, 0.222], ["Ga", 0.1667, 0.3333, 0.222], ["Ga", 0.3333, 0.6667, 0.222], ["Ga", 0.3333, 0.1667, 0.222], ["Ga", 0.5, 0.5, 0.222], ["Ga", 0.6667, 0.8333, 0.222], ["Ga", 0.5, 0.0, 0.222], ["Ga", 0.6667, 0.3333, 0.222], ["Ga", 0.8333, 0.6667, 0.222], ["Ga", 0.8333, 0.1667, 0.222], ["N", 0.1667, 0.6667, 0.2357], ["N", 0.3333, 1.0, 0.2357], ["N", 0.1667, 0.1667, 0.2357], ["N", 0.3333, 0.5, 0.2357], ["N", 0.5, 0.8333, 0.2357], ["N", 0.5, 0.3333, 0.2357], ["N", 0.6667, 0.6667, 0.2357], ["N", 0.8333, 1.0, 0.2357], ["N", 0.6667, 0.1667, 0.2357], ["N", 0.8333, 0.5, 0.2357], ["N", 0.0, 0.8333, 0.2357], ["N", 1.0, 0.3333, 0.2357], ["H", 0.3333, 1.0, 0.2575], ["H", 0.1667, 0.1667, 0.2575], ["H", 0.3333, 0.5, 0.2575], ["H", 0.5, 0.8333, 0.2575], ["H", 0.6667, 0.6667, 0.2575], ["H", 0.6667, 0.1667, 0.2575], ["H", 0.8333, 0.5, 0.2575], ["H", 0.0, 0.8333, 0.2575], ["H", 1.0, 0.3333, 0.2575], ["Ti", 0.2681, 0.0449, 0.7188], ["Ti", 0.9598, 0.7941, 0.81], ["P", 0.571, 0.1487, 0.8633], ["O", 0.3146, 0.1318, 0.9647], ["O", 0.3091, 0.0166, 0.9185], ["P", 0.7724, 0.7921, 0.761], ["O", 0.4027, 0.0406, 0.746], ["O", 0.4537, 0.2884, 0.9174], ["P", 0.792, 0.6298, 0.6692], ["O", 0.4045, 0.7425, 0.893], ["O", 0.6632, 0.8481, 0.7609], ["O", 0.4098, 0.19, 0.6393], ["O", 0.9395, 0.7966, 0.9005], ["O", 0.1365, 0.8615, 0.7372], ["O", 0.8215, 0.951, 0.6933], ["O", 0.8862, 0.3967, 0.9149], ["O", 0.1627, 0.4982, 0.6801], ["O", 0.9162, 0.7531, 0.6849], ["O", 0.1916, 0.8687, 0.9616], ["O", 0.1435, 0.635, 0.7458], ["O", 0.6774, 0.2378, 0.8895], ["O", 0.0933, 0.0212, 0.7079], ["O", 0.4387, 0.5271, 0.9186], ["O", 0.0081, 0.7132, 0.7785], ["O", 0.7388, 0.3442, 0.6303], ["O", 0.6684, 0.1837, 0.8383], ["O", 0.655, 0.3752, 0.9605], ["O", 0.5079, 0.9914, 0.8713], ["O", 0.5183, 0.5188, 0.9668], ["O", 0.4411, 0.6912, 0.7859], ["O", 0.3537, 0.0466, 0.6841], ["Ti", 0.8101, 0.9817, 0.6544], ["Ti", 0.1839, 0.6753, 0.6555], ["O", 0.0146, 0.5269, 0.6401], ["O", 0.4767, 0.0042, 0.6411], ["O", 0.455, 0.0094, 0.9607], ["Ti", 0.7866, 0.3396, 0.6643], ["Ti", 0.177, 0.2744, 0.7262], ["O", 0.1249, 0.2589, 0.688], ["P", 0.4041, 0.4063, 0.8503], ["O", 0.7608, 0.7133, 0.7342], ["Ti", 0.3164, 0.1755, 0.8967], ["O", 0.4585, 0.4985, 0.6373], ["O", 0.6585, 0.6301, 0.6767], ["O", 0.5639, 0.4925, 0.8564], ["P", 0.8241, 0.3721, 0.8836], ["O", 0.2908, 0.7306, 0.8376], ["P", 0.0172, 0.4118, 0.9314], ["O", 0.3421, 0.6647, 0.9598], ["O", 0.2664, 0.838, 0.779], ["O", 0.3594, 0.5131, 0.8413], ["P", 0.1331, 0.754, 0.7582], ["O", 0.6002, 0.2061, 0.6747], ["O", 0.2463, 0.4546, 0.7315], ["P", 0.7213, 0.9659, 0.9424], ["P", 0.5072, 0.8087, 0.764], ["P", 0.4009, 0.9908, 0.7763], ["O", 0.8562, 0.1285, 0.8031], ["Ti", 0.5677, 0.4467, 0.9389], ["O", 0.0206, 0.0914, 0.9655], ["Ti", 0.98, 0.1096, 0.7797], ["O", 0.343, 0.6755, 0.6388], ["O", 0.1476, 0.502, 0.9146], ["O", 0.7789, 0.0315, 0.8653], ["O", 0.431, 0.7747, 0.7366], ["O", 0.523, 0.9467, 0.7773], ["P", 0.3194, 0.0061, 0.9509], ["Ti", 0.862, 0.1734, 0.8406], ["Ti", 0.6283, 0.8806, 0.8801], ["O", 0.3061, 0.213, 0.7315], ["O", 0.4523, 0.1775, 0.8656], ["Ti", 0.9182, 0.8824, 0.7105], ["O", 0.6552, 0.8298, 0.9608], ["O", 0.1602, 0.0414, 0.8647], ["O", 0.2062, 0.3401, 0.9622], ["O", 0.3175, 0.329, 0.8763], ["O", 0.0431, 0.2044, 0.8454], ["Ti", 0.5083, 0.6491, 0.6584], ["O", 0.9113, 0.9323, 0.7561], ["O", 0.8096, 0.4938, 0.8744], ["O", 0.0126, 0.1969, 0.7462], ["O", 0.8604, 0.7385, 0.8476], ["O", 0.1674, 0.7906, 0.885], ["O", 0.7867, 0.1151, 0.6377], ["O", 0.844, 0.9611, 0.9277], ["O", 0.6519, 0.8198, 0.639], ["Ti", 0.4141, 0.6832, 0.8255], ["O", 0.1771, 0.8161, 0.6381], ["Ti", 0.3477, 0.6086, 0.9243], ["O", 0.7682, 0.7304, 0.79], ["Ti", 0.1582, 0.1561, 0.8293], ["O", 0.7586, 0.0926, 0.9615], ["O", 0.8596, 0.735, 0.9619], ["Ti", 0.8182, 0.7742, 0.9278], ["O", 0.1118, 0.3268, 0.6392], ["O", 0.6849, 0.7578, 0.8892], ["O", 0.4285, 0.6425, 0.6916], ["O", 0.0987, 0.8135, 0.8318], ["O", 0.565, 0.8028, 0.843], ["P", 0.4591, 0.1112, 0.6591], ["Ti", 0.73, 0.6236, 0.8745], ["O", 0.2331, 0.7359, 0.6923], ["Ti", 0.0576, 0.8524, 0.8682], ["O", 0.9952, 0.2588, 0.9325], ["P", 0.104, 0.2105, 0.9449], ["O", 0.1621, 0.1732, 0.9197], ["O", 0.8192, 0.6462, 0.6372], ["O", 0.3603, 0.2971, 0.8268], ["O", 0.7897, 0.4963, 0.6803], ["O", 0.1494, 0.225, 0.7939], ["O", 0.6228, 0.9534, 0.9183], ["O", 0.0067, 0.4646, 0.9603], ["O", 0.7097, 0.5805, 0.9153], ["O", 0.4151, 0.0759, 0.8013], ["P", 0.0811, 0.3464, 0.6699], ["O", 0.9141, 0.3421, 0.864], ["Ti", 0.2798, 0.6238, 0.713], ["Ti", 0.3275, 0.8203, 0.8715], ["O", 0.9262, 0.2965, 0.6769], ["O", 0.9561, 0.9869, 0.6384], ["O", 0.0178, 0.9805, 0.8095]]}, "structure_after_r2scan": {"lattice_angstrom": [[9.567, 5.524, 0.0], [-9.567, 5.524, 0.0], [0.0, 0.0, 46.787]], "sites_fractional": [["Ga", 0.998, 0.5047, 0.6004], ["Ga", 0.1651, 0.8331, 0.5994], ["Ga", 0.9964, 0.9996, 0.5999], ["Ga", 0.1578, 0.3354, 0.6008], ["Ga", 0.3318, 0.6679, 0.5987], ["Ga", 0.338, 0.1688, 0.6012], ["Ga", 0.4929, 0.4993, 0.5994], ["Ga", 0.6631, 0.8333, 0.5979], ["Ga", 0.4948, 0.001, 0.601], ["Ga", 0.6692, 0.3366, 0.5959], ["Ga", 0.8308, 0.6669, 0.5989], ["Ga", 0.8259, 0.1643, 0.5994], ["N", 0.1665, 0.6677, 0.5849], ["N", 0.3312, 0.0024, 0.586], ["N", 0.1681, 0.17, 0.5889], ["N", 0.3252, 0.4975, 0.5857], ["N", 0.4983, 0.8375, 0.5861], ["N", 0.4995, 0.3362, 0.5862], ["N", 0.6625, 0.6655, 0.5859], ["N", 0.8308, 0.9995, 0.585], ["N", 0.66, 0.1633, 0.5853], ["N", 0.8351, 0.5059, 0.5844], ["N", 0.9981, 0.8344, 0.5864], ["N", 0.9918, 0.333, 0.5863], ["Ga", 0.1665, 0.6666, 0.5441], ["Ga", 0.3334, 0.0003, 0.5445], ["Ga", 0.1673, 0.1675, 0.5454], ["Ga", 0.3316, 0.4995, 0.5442], ["Ga", 0.4996, 0.8345, 0.5443], ["Ga", 0.4994, 0.3337, 0.5442], ["Ga", 0.6664, 0.6663, 0.5442], ["Ga", 0.8332, 0.0001, 0.5439], ["Ga", 0.6656, 0.165, 0.5439], ["Ga", 0.8351, 0.5016, 0.5435], ["Ga", 0.0001, 0.8335, 0.5445], ["Ga", 0.9988, 0.3337, 0.5446], ["N", 0.0, 0.5, 0.5305], ["N", 0.1667, 0.8333, 0.5305], ["N", 0.0, 0.0, 0.5305], ["N", 0.1667, 0.3333, 0.5305], ["N", 0.3333, 0.6667, 0.5305], ["N", 0.3333, 0.1667, 0.5305], ["N", 0.5, 0.5, 0.5305], ["N", 0.6667, 0.8333, 0.5305], ["N", 0.5, 0.0, 0.5305], ["N", 0.6667, 0.3333, 0.5305], ["N", 0.8333, 0.6667, 0.5305], ["N", 0.8333, 0.1667, 0.5305], ["Ga", 0.0, 0.5, 0.4887], ["Ga", 0.1667, 0.8333, 0.4887], ["Ga", 0.0, 0.0, 0.4887], ["Ga", 0.1667, 0.3333, 0.4887], ["Ga", 0.3333, 0.6667, 0.4887], ["Ga", 0.3333, 0.1667, 0.4887], ["Ga", 0.5, 0.5, 0.4887], ["Ga", 0.6667, 0.8333, 0.4887], ["Ga", 0.5, 0.0, 0.4887], ["Ga", 0.6667, 0.3333, 0.4887], ["Ga", 0.8333, 0.6667, 0.4887], ["Ga", 0.8333, 0.1667, 0.4887], ["N", 0.1667, 0.6667, 0.475], ["N", 0.3333, 1.0, 0.475], ["N", 0.1667, 0.1667, 0.475], ["N", 0.3333, 0.5, 0.475], ["N", 0.5, 0.8333, 0.475], ["N", 0.5, 0.3333, 0.475], ["N", 0.6667, 0.6667, 0.475], ["N", 0.8333, 1.0, 0.475], ["N", 0.6667, 0.1667, 0.475], ["N", 0.8333, 0.5, 0.475], ["N", 0.0, 0.8333, 0.475], ["N", 1.0, 0.3333, 0.475], ["Ga", 0.1667, 0.6667, 0.4332], ["Ga", 0.3333, 1.0, 0.4332], ["Ga", 0.1667, 0.1667, 0.4332], ["Ga", 0.3333, 0.5, 0.4332], ["Ga", 0.5, 0.8333, 0.4332], ["Ga", 0.5, 0.3333, 0.4332], ["Ga", 0.6667, 0.6667, 0.4332], ["Ga", 0.8333, 1.0, 0.4332], ["Ga", 0.6667, 0.1667, 0.4332], ["Ga", 0.8333, 0.5, 0.4332], ["Ga", 0.0, 0.8333, 0.4332], ["Ga", 1.0, 0.3333, 0.4332], ["N", 0.0, 0.5, 0.4195], ["N", 0.1667, 0.8333, 0.4195], ["N", 0.0, 0.0, 0.4195], ["N", 0.1667, 0.3333, 0.4195], ["N", 0.3333, 0.6667, 0.4195], ["N", 0.3333, 0.1667, 0.4195], ["N", 0.5, 0.5, 0.4195], ["N", 0.6667, 0.8333, 0.4195], ["N", 0.5, 0.0, 0.4195], ["N", 0.6667, 0.3333, 0.4195], ["N", 0.8333, 0.6667, 0.4195], ["N", 0.8333, 0.1667, 0.4195], ["Ga", 0.0, 0.5, 0.3776], ["Ga", 0.1667, 0.8333, 0.3776], ["Ga", 0.0, 0.0, 0.3776], ["Ga", 0.1667, 0.3333, 0.3776], ["Ga", 0.3333, 0.6667, 0.3776], ["Ga", 0.3333, 0.1667, 0.3776], ["Ga", 0.5, 0.5, 0.3776], ["Ga", 0.6667, 0.8333, 0.3776], ["Ga", 0.5, 0.0, 0.3776], ["Ga", 0.6667, 0.3333, 0.3776], ["Ga", 0.8333, 0.6667, 0.3776], ["Ga", 0.8333, 0.1667, 0.3776], ["N", 0.1667, 0.6667, 0.364], ["N", 0.3333, 1.0, 0.364], ["N", 0.1667, 0.1667, 0.364], ["N", 0.3333, 0.5, 0.364], ["N", 0.5, 0.8333, 0.364], ["N", 0.5, 0.3333, 0.364], ["N", 0.6667, 0.6667, 0.364], ["N", 0.8333, 1.0, 0.364], ["N", 0.6667, 0.1667, 0.364], ["N", 0.8333, 0.5, 0.364], ["N", 0.0, 0.8333, 0.364], ["N", 1.0, 0.3333, 0.364], ["H", 0.3333, 1.0, 0.3422], ["H", 0.1667, 0.1667, 0.3422], ["H", 0.3333, 0.5, 0.3422], ["H", 0.5, 0.8333, 0.3422], ["H", 0.6667, 0.6667, 0.3422], ["H", 0.6667, 0.1667, 0.3422], ["H", 0.8333, 0.5, 0.3422], ["H", 0.0, 0.8333, 0.3422], ["H", 1.0, 0.3333, 0.3422], ["Ga", 0.0021, 0.4932, 0.9989], ["Ga", 0.1694, 0.8324, 0.0008], ["Ga", 0.0066, 0.0057, 0.0016], ["Ga", 0.1758, 0.3331, 0.0013], ["Ga", 0.3384, 0.6654, 0.9985], ["Ga", 0.3363, 0.1619, 0.0025], ["Ga", 0.5039, 0.4999, 0.0033], ["Ga", 0.666, 0.8291, 0.0011], ["Ga", 0.4992, 0.9988, 0.0003], ["Ga", 0.6673, 0.336, 0.9978], ["Ga", 0.8368, 0.6719, 0.9988], ["Ga", 0.8283, 0.1559, 0.9991], ["N", 0.1672, 0.6618, 0.0121], ["N", 0.3347, 0.9955, 0.0159], ["N", 0.1735, 0.168, 0.0155], ["N", 0.3358, 0.5008, 0.0147], ["N", 0.501, 0.8334, 0.0136], ["N", 0.5015, 0.3298, 0.0146], ["N", 0.6726, 0.6692, 0.0151], ["N", 0.8347, 0.9962, 0.0141], ["N", 0.6682, 0.1681, 0.0124], ["N", 0.8392, 0.5027, 0.0117], ["N", 0.0054, 0.8373, 0.0135], ["N", 0.9999, 0.3249, 0.012], ["Ga", 0.1669, 0.6659, 0.0547], ["Ga", 0.3336, 0.9993, 0.0564], ["Ga", 0.1678, 0.167, 0.0564], ["Ga", 0.3335, 0.5006, 0.0559], ["Ga", 0.4997, 0.8333, 0.0553], ["Ga", 0.5005, 0.3325, 0.0558], ["Ga", 0.6684, 0.6679, 0.0561], ["Ga", 0.8333, 0.9995, 0.0556], ["Ga", 0.6665, 0.1673, 0.0547], ["Ga", 0.834, 0.5006, 0.0544], ["Ga", 0.0006, 0.8338, 0.0553], ["Ga", 0.9996, 0.3318, 0.0548], ["N", 0.0, 0.5, 0.0692], ["N", 0.1667, 0.8333, 0.0692], ["N", 0.0, 0.0, 0.0692], ["N", 0.1667, 0.3333, 0.0692], ["N", 0.3333, 0.6667, 0.0692], ["N", 0.3333, 0.1667, 0.0692], ["N", 0.5, 0.5, 0.0692], ["N", 0.6667, 0.8333, 0.0692], ["N", 0.5, 0.0, 0.0692], ["N", 0.6667, 0.3333, 0.0692], ["N", 0.8333, 0.6667, 0.0692], ["N", 0.8333, 0.1667, 0.0692], ["Ga", 0.0, 0.5, 0.111], ["Ga", 0.1667, 0.8333, 0.111], ["Ga", 0.0, 0.0, 0.111], ["Ga", 0.1667, 0.3333, 0.111], ["Ga", 0.3333, 0.6667, 0.111], ["Ga", 0.3333, 0.1667, 0.111], ["Ga", 0.5, 0.5, 0.111], ["Ga", 0.6667, 0.8333, 0.111], ["Ga", 0.5, 0.0, 0.111], ["Ga", 0.6667, 0.3333, 0.111], ["Ga", 0.8333, 0.6667, 0.111], ["Ga", 0.8333, 0.1667, 0.111], ["N", 0.1667, 0.6667, 0.1247], ["N", 0.3333, 1.0, 0.1247], ["N", 0.1667, 0.1667, 0.1247], ["N", 0.3333, 0.5, 0.1247], ["N", 0.5, 0.8333, 0.1247], ["N", 0.5, 0.3333, 0.1247], ["N", 0.6667, 0.6667, 0.1247], ["N", 0.8333, 1.0, 0.1247], ["N", 0.6667, 0.1667, 0.1247], ["N", 0.8333, 0.5, 0.1247], ["N", 0.0, 0.8333, 0.1247], ["N", 1.0, 0.3333, 0.1247], ["Ga", 0.1667, 0.6667, 0.1665], ["Ga", 0.3333, 1.0, 0.1665], ["Ga", 0.1667, 0.1667, 0.1665], ["Ga", 0.3333, 0.5, 0.1665], ["Ga", 0.5, 0.8333, 0.1665], ["Ga", 0.5, 0.3333, 0.1665], ["Ga", 0.6667, 0.6667, 0.1665], ["Ga", 0.8333, 1.0, 0.1665], ["Ga", 0.6667, 0.1667, 0.1665], ["Ga", 0.8333, 0.5, 0.1665], ["Ga", 0.0, 0.8333, 0.1665], ["Ga", 1.0, 0.3333, 0.1665], ["N", 0.0, 0.5, 0.1802], ["N", 0.1667, 0.8333, 0.1802], ["N", 0.0, 0.0, 0.1802], ["N", 0.1667, 0.3333, 0.1802], ["N", 0.3333, 0.6667, 0.1802], ["N", 0.3333, 0.1667, 0.1802], ["N", 0.5, 0.5, 0.1802], ["N", 0.6667, 0.8333, 0.1802], ["N", 0.5, 0.0, 0.1802], ["N", 0.6667, 0.3333, 0.1802], ["N", 0.8333, 0.6667, 0.1802], ["N", 0.8333, 0.1667, 0.1802], ["Ga", 0.0, 0.5, 0.222], ["Ga", 0.1667, 0.8333, 0.222], ["Ga", 0.0, 0.0, 0.222], ["Ga", 0.1667, 0.3333, 0.222], ["Ga", 0.3333, 0.6667, 0.222], ["Ga", 0.3333, 0.1667, 0.222], ["Ga", 0.5, 0.5, 0.222], ["Ga", 0.6667, 0.8333, 0.222], ["Ga", 0.5, 0.0, 0.222], ["Ga", 0.6667, 0.3333, 0.222], ["Ga", 0.8333, 0.6667, 0.222], ["Ga", 0.8333, 0.1667, 0.222], ["N", 0.1667, 0.6667, 0.2357], ["N", 0.3333, 1.0, 0.2357], ["N", 0.1667, 0.1667, 0.2357], ["N", 0.3333, 0.5, 0.2357], ["N", 0.5, 0.8333, 0.2357], ["N", 0.5, 0.3333, 0.2357], ["N", 0.6667, 0.6667, 0.2357], ["N", 0.8333, 1.0, 0.2357], ["N", 0.6667, 0.1667, 0.2357], ["N", 0.8333, 0.5, 0.2357], ["N", 0.0, 0.8333, 0.2357], ["N", 1.0, 0.3333, 0.2357], ["H", 0.3333, 1.0, 0.2575], ["H", 0.1667, 0.1667, 0.2575], ["H", 0.3333, 0.5, 0.2575], ["H", 0.5, 0.8333, 0.2575], ["H", 0.6667, 0.6667, 0.2575], ["H", 0.6667, 0.1667, 0.2575], ["H", 0.8333, 0.5, 0.2575], ["H", 0.0, 0.8333, 0.2575], ["H", 1.0, 0.3333, 0.2575], ["Ti", 0.255, 0.0417, 0.7185], ["Ti", 0.9397, 0.762, 0.8087], ["P", 0.5824, 0.1434, 0.8609], ["O", 0.3245, 0.1207, 0.9636], ["O", 0.3226, 0.9977, 0.918], ["P", 0.7508, 0.8011, 0.7627], ["O", 0.3686, 0.0358, 0.751], ["O", 0.4656, 0.2762, 0.9176], ["P", 0.7898, 0.6379, 0.67], ["O", 0.4228, 0.7405, 0.8956], ["O", 0.647, 0.865, 0.7653], ["O", 0.395, 0.1845, 0.64], ["O", 0.9533, 0.7881, 0.8992], ["O", 0.1128, 0.846, 0.7349], ["O", 0.817, 0.9584, 0.6936], ["O", 0.9048, 0.3885, 0.9117], ["O", 0.164, 0.5013, 0.6795], ["O", 0.9099, 0.7601, 0.6868], ["O", 0.1967, 0.8577, 0.9614], ["O", 0.1181, 0.6174, 0.7419], ["O", 0.6974, 0.2367, 0.8856], ["O", 0.082, 0.0302, 0.7122], ["O", 0.4485, 0.5124, 0.9177], ["O", 0.97, 0.6831, 0.7738], ["O", 0.7325, 0.347, 0.6324], ["O", 0.6512, 0.1869, 0.833], ["O", 0.662, 0.3623, 0.9598], ["O", 0.5393, 0.9901, 0.8698], ["O", 0.5412, 0.5213, 0.9662], ["O", 0.4311, 0.6896, 0.7899], ["O", 0.3365, 0.0333, 0.6837], ["Ti", 0.81, 0.9815, 0.6542], ["Ti", 0.1884, 0.6836, 0.6548], ["O", 0.0255, 0.5402, 0.6386], ["O", 0.4774, 0.0101, 0.6413], ["O", 0.4609, 0.9935, 0.9611], ["Ti", 0.7666, 0.3388, 0.6672], ["Ti", 0.1785, 0.2736, 0.7246], ["O", 0.0996, 0.2534, 0.6884], ["P", 0.4116, 0.395, 0.8507], ["O", 0.7316, 0.7273, 0.7346], ["Ti", 0.3296, 0.1629, 0.8971], ["O", 0.4576, 0.5043, 0.6375], ["O", 0.6558, 0.638, 0.6767], ["O", 0.5707, 0.4833, 0.8573], ["P", 0.8458, 0.3669, 0.8799], ["O", 0.3252, 0.7537, 0.8415], ["P", 0.0304, 0.4038, 0.9301], ["O", 0.3499, 0.6512, 0.9603], ["O", 0.227, 0.809, 0.7778], ["O", 0.3628, 0.4988, 0.8421], ["P", 0.0997, 0.7307, 0.7548], ["O", 0.5815, 0.2054, 0.6766], ["O", 0.2507, 0.4535, 0.729], ["P", 0.7323, 0.9672, 0.9424], ["P", 0.4862, 0.8086, 0.7684], ["P", 0.3502, 0.9638, 0.7793], ["O", 0.8923, 0.132, 0.8053], ["Ti", 0.5808, 0.4396, 0.9385], ["O", 0.0295, 0.0805, 0.9646], ["Ti", 0.0056, 0.1024, 0.781], ["O", 0.3466, 0.6815, 0.6382], ["O", 0.1642, 0.4955, 0.9144], ["O", 0.8219, 0.0286, 0.8655], ["O", 0.4128, 0.7719, 0.7407], ["O", 0.4817, 0.9377, 0.7827], ["P", 0.3276, 0.9923, 0.9508], ["Ti", 0.9379, 0.1727, 0.8423], ["Ti", 0.6634, 0.8893, 0.8802], ["O", 0.3168, 0.2209, 0.7252], ["O", 0.4527, 0.1523, 0.8679], ["Ti", 0.9036, 0.8859, 0.7125], ["O", 0.6534, 0.8356, 0.9614], ["O", 0.1777, 0.0047, 0.8601], ["O", 0.2169, 0.3293, 0.9617], ["O", 0.3266, 0.3112, 0.8761], ["O", 0.1008, 0.1818, 0.8403], ["Ti", 0.5052, 0.6555, 0.6583], ["O", 0.8924, 0.9376, 0.7567], ["O", 0.8363, 0.4924, 0.8711], ["O", 0.0338, 0.208, 0.7506], ["O", 0.8519, 0.7275, 0.8471], ["O", 0.1716, 0.7652, 0.8843], ["O", 0.79, 0.1152, 0.6375], ["O", 0.8496, 0.9502, 0.9282], ["O", 0.6501, 0.8217, 0.6385], ["Ti", 0.4283, 0.6816, 0.8302], ["O", 0.1848, 0.8264, 0.6376], ["Ti", 0.362, 0.5989, 0.9248], ["O", 0.7493, 0.7316, 0.7902], ["Ti", 0.216, 0.1172, 0.8218], ["O", 0.7791, 0.0991, 0.9605], ["O", 0.8635, 0.7283, 0.9614], ["Ti", 0.8326, 0.7676, 0.9262], ["O", 0.1042, 0.3278, 0.6392], ["O", 0.6984, 0.7497, 0.8911], ["O", 0.4327, 0.6596, 0.6921], ["O", 0.0694, 0.7523, 0.8293], ["O", 0.5902, 0.7954, 0.8447], ["P", 0.4454, 0.1065, 0.6596], ["Ti", 0.7369, 0.6109, 0.8746], ["O", 0.2344, 0.7404, 0.692], ["Ti", 0.0625, 0.8212, 0.8655], ["O", 0.0107, 0.2511, 0.9306], ["P", 0.1146, 0.2, 0.9442], ["O", 0.1722, 0.1591, 0.9194], ["O", 0.8232, 0.655, 0.6383], ["O", 0.3873, 0.2943, 0.8263], ["O", 0.7847, 0.5036, 0.6815], ["O", 0.1939, 0.1752, 0.7872], ["O", 0.6434, 0.9638, 0.9171], ["O", 0.0128, 0.4524, 0.959], ["O", 0.7259, 0.5677, 0.9148], ["O", 0.3343, 0.0326, 0.8054], ["P", 0.0717, 0.3509, 0.6696], ["O", 0.9352, 0.3316, 0.8609], ["Ti", 0.2774, 0.6266, 0.7125], ["Ti", 0.3501, 0.8299, 0.8772], ["O", 0.9184, 0.311, 0.6758], ["O", 0.9546, 0.9835, 0.6383], ["O", 0.0243, 0.9478, 0.8064]]}, "definitions": "The barrier for holes is the channel's valence edge less the insulator's, and that for electrons is the insulator's conduction edge less the channel's. By our own rule, the glass's valence edge passes over one filled level for every 20 anions, which in oxides usually puts it 0.2 to 0.7 eV under the highest, and with nitrogen can put it further. Its conduction edge passes over up to as many empty levels that are spread over fewer than ten atoms.", "run_times": ["r²SCAN and HSE06 on the channel's crystal (4 atoms): 11 s on 16 vCPUs (Intel Xeon).", "melt, quench and vibrations of the glass with PET-MAD, 6 runs (112 atoms): 2,794 to 4,199 s each on 4 vCPUs (AMD EPYC).", "r²SCAN relaxation of the glass in the DFT code, 6 runs (112 atoms): 216 to 617 s each on 16 vCPUs (AMD EPYC, Intel Xeon).", "levels of the glass in the DFT code, once with HSE06 and twice with dielectric-dependent PBE0, 6 runs (112 atoms): 343 to 1,052 s each on 16 vCPUs (AMD EPYC, Intel Xeon).", "melt and quench of the insulator on the channel with PET-MAD, 10 runs (289 atoms): 825 to 2,296 s each on 16 vCPUs (AMD EPYC, Intel Xeon).", "r²SCAN relaxation of the stack in the DFT code, 10 runs (379 atoms): 388 to 949 s each on 16 vCPUs (AMD EPYC, Intel Xeon)."]}